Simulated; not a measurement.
{"title": "A matched pair for the selective deposition of Mo: MoO₂Cl₂, with aniline as the inhibitor, on Mo(110) and on La₂O₃", "precursor": "MoO₂Cl₂ [dichlorodioxomolybdenum]", "inhibitor": "aniline", "co-reactant": "H₂ [hydrogen]", "series": ["Selective deposition: MoO₂Cl₂ [dichlorodioxomolybdenum], after aniline, on two surfaces. The first is bare Mo(110), and the second is each member in turn"], "method": "Plane-wave PAW DFT, on periodic slabs. Learned potentials quenched any glass and proposed the poses and paths, and r²SCAN+rVV10 refined the lowest, so it gives the structures, bond lengths and charges. The other functionals' energies are single points on those structures, with hybrids only where the slab has a gap. A lower pose or path may exist, and only a few sorts of first reaction were searched. On a layer those were up to three sorts at what is left of the surface, and one attack on the inhibitor.", "known_errors": "Such calculations failed our test of whether they predict a measured selectivity. A kinetic rule, which we fixed beforehand, turned their energies into a call of growth on one surface, on the other, or with no selectivity. It was right for 22 of 50 published cases (44%), where always saying “no selectivity” is right for 25. Of the 25 selective cases it got 6 and had 3 backwards, and it called 9 of the other 25 selective. Where all the functionals agreed it was right for 19 of 38. On 24 further cases it got 11, as does that same guess. This tests the slabs, the energies and that rule together, and says nothing of any one energy's accuracy. The simpler comparisons of rates that are given here weren't tested themselves, and neither they nor the methods' agreement should be read as a forecast of whether or where a film grows. Each surface is one small, ideal patch, which is taken to stay as it is. A rate is that of the most reactive site that was found, however scarce, so a face with few such sites can seem as reactive as one with many. Steps, grain boundaries, dirt, later reactions, the precursor's decomposition in the gas and the growth of nuclei are left out, so a ratio of first steps' rates isn't a film's selectivity. This method's transition states missed our check against measurements: r²SCAN+rVV10 put 18 of 19, mostly of small molecules on silicon and metals, lower against the gas than experiments do, and was off by 0.38 eV on average (76% of their mean size, or 3.7 decades in a rate at 250 °C), and rev-vdW-DF2 by 0.30 eV (59%). A second check judged r²SCAN+rVV10's mean errors by pass marks that we fixed beforehand. Its measurements are mostly of small molecules, and its desorptions mostly of weakly bound ones, near 200 K. The 55 free-energy barriers to desorption from metals were 22% off, mostly too high, which passes, but is no better than guessing one value for all (rev-vdW-DF2 was 30% off, mostly too low, and misses). Without Au and Ag r²SCAN+rVV10's error is 32%, which would miss. The 31 on bare oxides and graphite were 18% off, which passes (rev-vdW-DF2 was 29% off, and misses). The 20 prefactors of desorption were 1.5 decades off, mostly too high, which only just passes, but is no better than guessing one value for all. The 16 free-energy barriers to a first reaction on metals were 26% off, mostly too low, which misses (rev-vdW-DF2 was 26% off, mostly too low, and misses). The 14 free-energy barriers to a layer's decomposition on metals were 51% off, mostly too high, which misses, and is no better than guessing one value for all (rev-vdW-DF2 was 50% off, and misses). The worst was four times too high, in a perfect layer that left its fragments no free site, and 3 more layers gave no value. The 10 chances that a precursor reacts at a collision were 4.2 decades off, too high in 8, which misses, and is no better than guessing one value for all (rev-vdW-DF2 was 4.0 decades off, too high in 8, and misses). About half of those references are our estimates from the dose that saturates a face, whereas the calculation is for its best site. The 12 chances that H₂ or CH₄ reacts at a collision with a metal were 1.6 decades off, too high in 12, which passes (rev-vdW-DF2 was 1.0 decades off, too high in 10, and passes). The 43 full layers' densities were 27% off, which misses. On metals the outcome was right for 42 of 43 molecules that react on heating, and 18 of 27 that leave whole, which misses. Another 5 of its slowest cases hadn't ended. No rate was checked for a precursor of Mo, Ru or Hf, on a native oxide, or for any precursor on a layer. The La₂O₃ slab isn't in its lowest form. The values here count from the slab as it was prepared, unless they say otherwise. We didn't test whether a state has taken a lower form.", "definitions": "Energies are electronic ones, in eV, with no zero-point term. A binding energy, a top and a reaction energy count from the surface and the molecule apart, and are negative where they lie lower. A reaction's top is its highest saddle, or what stands in for one, and its products may lie higher still. Its barrier is that top above the whole molecule's bound state, as it's given. No barrier was searched between that state and the gas or a path's start, so the desorption barrier is taken as the binding's size. A reaction's values are those of the site where its path was followed, and its product may lie lower at another. A table of the fastest reaction's rates takes each method's own fastest at each temperature. But on a layer each reaction's way in from the gas was followed too, and gives the top where it's the harder step. A layer's loss counts from the intact layer, with any co-reactant apart. It's that of one of the better-held molecules, so a weaker one may go sooner, and the last ones later. A method that has no value for it is given r²SCAN+rVV10's in the fates. Those and the uptakes are a freshly dosed layer's, before any co-reactant. A star marks what is bound to the surface, and ·H a molecule or ligand that has taken up a hydrogen.", "rates": {"about": "Rates are by transition-state theory, from each named method's energies on r²SCAN+rVV10's structures, with a value for each temperature. The spread is the range of the methods' logarithms. rev-vdW-DF2 and optB88-vdW are close kin, so their agreement shows little. Gases are ideal, with their translation, rigid rotation, symmetry number and spin. Calculated vibrations are r²SCAN+rVV10's harmonic ones, of the whole molecule and of the surface's light atoms that it engages. A small imaginary one counts as real, and any under 50 cm⁻¹ is raised to that. Vibrations from the clean face are r²SCAN+rVV10's harmonic ones for the same sort of state without the inhibitor, so they leave out any entropy that crowding takes. Estimated vibrations come from a rule of ours, which turns a gas's rigid motions into soft vibrations and is fitted to calculated ones, so their prefactors are only typical ones. On 919 calculated states, most of them outside that fit, it misses the free energy's thermal part by 12% on average (about 13-fold in a rate at 280 °C), and by far more with bulky ligands, so it's shifted to match a like calculated state where there is one. Every site is taken to cover 0.2 nm², to match the calculated one, to ignore its neighbours and to trap each molecule that strikes it while it's empty. Desorption follows from that by detailed balance. “At once” marks a constant over kT/h, about 10¹³ s⁻¹, where this theory fails and no spread is given. A reaction's rate is how fast an unreacted site is converted for good, if that were its only reaction. A product can fall back until its by-product leaves, or until a further step uses it up, which is assumed to take a second. Only the time that a site spends unreacted is counted, so a rate can exceed that step's. A reaction with no barrier, whose product lies below the bound molecule, is taken straight from the gas, with no wait as that molecule, so its rate is an upper limit. A layer's group that leaves as a molecule counts as lost only once it's in the gas. An H atom that splits off an arriving molecule on a metal is assumed not to return. The rate includes the wait for a molecule, so it can't exceed the collisions, and methods that all reach that limit may still differ on the barrier. Tunnelling, other conformers and a weakly bound molecule's free gliding are left out, so the spread isn't the whole error. These are single steps on an ideal face, and not rates of growth.", "celsius": [250, 400, 550], "pressures_Pa": {"precursor": 10, "inhibitor": 100, "co-reactant": 100}}, "surfaces": {"Mo(110)": {"is": "bare Mo(110)", "work_function_eV": {"r²SCAN+rVV10": 4.74}}, "La₂O₃": {"is": "hydroxylated hexagonal La₂O₃(0001), with 10.0 OH per nm²", "note": "The ending has many forms. This is the lowest that a search found in this cell, and an adsorbate may bring about a lower one.", "slab's_band_edges_from_the_vacuum_eV": {"r²SCAN+rVV10": {"highest_filled": -4.61, "lowest_empty": -0.85}, "HSE06-D3(BJ)": {"highest_filled": -5.22, "lowest_empty": -0.83}}}}, "precursor_on_the_clean_surfaces": {"Mo(110)": {"doubts": ["Some of these results are doubtful; see the notes after them."], "whole_molecule": {"held_by": "4 bonds between its Mo and the face's Mo, 4 bonds between its O and the face's Mo and 5 bonds between its Cl and the face's Mo", "shortest_distances_Å": {"its Mo to the face's Mo": 2.39, "its O to the face's Mo": 1.91, "its Cl to the face's Mo": 2.51}, "its_most_stretched_bond": "Mo–Cl, by 27%", "bader_charge_of_the_bound_molecule_e": -2.42, "binding_energy_eV": {"r²SCAN+rVV10": -5.06, "rev-vdW-DF2": -4.54, "optB88-vdW": -4.52, "spread": "0.54 eV (11%)"}, "vibrations": "calculated", "desorption": {"log10_prefactor_per_second_at_400_C": 17.6, "log10_rate_constant_per_second": {"r²SCAN+rVV10": [-30.1, -19.5, -12.7], "rev-vdW-DF2": [-25.1, -15.5, -9.5], "optB88-vdW": [-24.9, -15.4, -9.4], "spread": [5.2, 4.1, 3.3]}}}, "fastest_reaction_by_r²SCAN+rVV10_at_400_C": {"equation": "MoO₂Cl₂ → MoO₂Cl* + Cl*", "doubts": ["Some of these results are doubtful; see the notes after them."], "sort": "scission of its Mo–Cl bond", "bader_charge_of_the_gas's_atoms_at_its_end_e": -2.71, "reaction_energy_eV": {"r²SCAN+rVV10": -5.98, "rev-vdW-DF2": -5.35, "optB88-vdW": -5.3, "spread": "0.68 eV (11%)"}, "vibrations": "calculated", "notes_on_the_results": {"doubts": ["No barrier was found on the path to its product, so its rate is an upper limit.", "Its reaction energy is that of a lower form of the product, to which no way was calculated."]}}, "other_reactions": [{"equation": "MoO₂Cl₂ → MoOCl* + O* + Cl*, in which further bonds part too", "doubts": ["Some of these results are doubtful; see the notes after them."], "r²SCAN+rVV10": {"reaction_energy_eV": -6.15}, "notes_on_the_results": {"doubts": ["Another proposed path, which might be lower, came to nothing in DFT.", "One of its bonds parts where no saddle was located, so its saddle is that of another stage.", "Bonds other than its own changed too, and the energies include that."]}}], "notes_on_the_results": {"doubts": ["The bound molecule has a bond far longer than in the gas (Mo–Cl, by 27%), so it's only loosely called whole.", "The single point of the bound molecule has a force of 0.18 eV/Å, where the run that made its structure had 0.02. That run had no spin, and the single point has moments."]}}, "La₂O₃": {"cell": "1.20 nm², 108 atoms before the gas, 1×1 k-points and 540 eV", "doubts": ["Some of these results are doubtful; see the notes after them."], "whole_molecule": {"held_by": "2 bonds between its Mo and the face's O, 1 bond between its O and the face's La, 1 bond between its Cl and the face's La, 3 hydrogen bonds between its Cl and the face's H and 1 hydrogen bond between its O and the face's H", "shortest_distances_Å": {"its Mo to the face's O": 1.86, "its O to the face's La": 2.7, "its Cl to the face's La": 3.11}, "its_most_stretched_bond": "Mo–Cl, by 19%", "bader_charge_of_the_bound_molecule_e": -0.5, "binding_energy_eV": {"r²SCAN+rVV10": -3.17, "rev-vdW-DF2": -2.77, "optB88-vdW": -2.92, "HSE06-D3(BJ)": -3.3, "ωB97M-V": -3.07, "spread": "0.53 eV (17%)"}, "vibrations": "calculated", "desorption": {"log10_prefactor_per_second_at_400_C": 18.7, "log10_rate_constant_per_second": {"r²SCAN+rVV10": [-10.6, -4.1, 0.1], "rev-vdW-DF2": [-6.8, -1.1, 2.5], "optB88-vdW": [-8.2, -2.2], "HSE06-D3(BJ)": [-11.9, -5.1, -0.8], "ωB97M-V": [-9.7, -3.3, 0.7]}}}, "fastest_reaction_by_r²SCAN+rVV10_at_400_C": {"equation": "MoO₂Cl₂ → MoO₂Cl* + Cl*", "doubts": ["Some of these results are doubtful; see the notes after them."], "sort": "scission of its Mo–Cl bond", "lengths_at_its_top_Å": {"Mo–Cl, parting": 3.02, "Mo–O, forming": 1.87, "Cl–La, forming": 2.9}, "bader_charge_of_the_gas's_atoms_at_its_end_e": -0.58, "reaction_energy_eV": {"r²SCAN+rVV10": -3.08, "rev-vdW-DF2": -2.71, "optB88-vdW": -2.87, "HSE06-D3(BJ)": -3.28, "ωB97M-V": -2.99, "spread": "0.57 eV (19%)"}, "vibrations": "calculated and estimated", "log10_prefactor_per_second_at_400_C": 13.6, "notes_on_the_results": {"doubts": ["By r²SCAN+rVV10 at 400 °C its product mostly falls back, so its rate rests on the assumed further step, and would be higher if that is quicker.", "Its product is only a shoulder just past the saddle, and no settled form of it was found.", "Its top has no imaginary vibration among the atoms that were moved, so it's very flat, or needs more of the face to move."]}}, "other_reactions": [{"equation": "O–H* + MoO₂Cl₂ → O–MoOCl₂(OH)*", "doubts": ["Some of these results are doubtful; see the notes after them."], "r²SCAN+rVV10": {"reaction_energy_eV": -2.38}, "notes_on_the_results": {"doubts": ["At 400 °C its product mostly falls back.", "Its saddle is very loose, or another motion's."]}}], "notes_on_the_results": {"doubts": ["One of the face's protons moved to, or well towards, another atom under the bound molecule. The binding includes that, and no barrier to it was searched for.", "D3's coefficients for Mo switch near these structures, by a step of about 0.12 eV for each such atom, so HSE06-D3(BJ)'s values are less sure."]}}}, "inhibitor_on_the_clean_surfaces": {"Mo(110)": {"whole_molecule": {"held_by": "10 bonds between its C and the face's Mo and 1 bond between its N and the face's Mo", "shortest_distances_Å": {"its C to the face's Mo": 2.2, "its N to the face's Mo": 2.3}, "its_most_stretched_bond": "C–C, by 5%", "bader_charge_of_the_bound_molecule_e": -0.97, "binding_energy_eV": {"r²SCAN+rVV10": -3.47, "rev-vdW-DF2": -3.16, "optB88-vdW": -2.94, "spread": "0.53 eV (15%)"}, "vibrations": "calculated", "desorption": {"log10_prefactor_per_second_at_400_C": 18.8, "log10_rate_constant_per_second": {"r²SCAN+rVV10": [-14.3, -6.9, -2.2], "rev-vdW-DF2": [-11.3, -4.6, -0.3], "optB88-vdW": [-9.2, -2.9, 1.0], "spread": [5.1, 4.0, 3.2]}}}, "fastest_reaction_by_r²SCAN+rVV10_at_400_C": {"equation": "aniline → NHPh* + H*, by N–H scission", "doubts": ["Some of these results are doubtful; see the notes after them."], "sort": "scission of its N–H bond", "lengths_at_its_top_Å": {"N–H, parting": 1.4}, "bader_charge_of_the_gas's_atoms_at_its_end_e": -1.69, "reaction_energy_eV": {"r²SCAN+rVV10": -3.72, "rev-vdW-DF2": -3.34, "optB88-vdW": -3.16, "spread": "0.56 eV (15%)"}, "vibrations": "calculated", "log10_prefactor_per_second_at_400_C": 13.5, "notes_on_the_results": {"doubts": ["By r²SCAN+rVV10 at 400 °C its H could return within a second, so its rate holds only if that H is carried off.", "Its reaction energy is that of a lower form of the product, to which no way was calculated."]}}, "other_reactions": [{"equation": "aniline → C₆H₆N* + H*, by C–H scission", "r²SCAN+rVV10": {"reaction_energy_eV": -3.48}}]}, "La₂O₃": {"cell": "1.20 nm², 108 atoms before the gas, 1×1 k-points and 540 eV", "doubts": ["Some of these results are doubtful; see the notes after them."], "whole_molecule": {"held_by": "1 bond between its N and the face's La and 1 hydrogen bond between its H and the face's O", "shortest_distances_Å": {"its N to the face's La": 2.86, "its H to the face's O": 1.85}, "bader_charge_of_the_bound_molecule_e": -0.01, "binding_energy_eV": {"r²SCAN+rVV10": -1.12, "rev-vdW-DF2": -0.91, "optB88-vdW": -1.11, "HSE06-D3(BJ)": -1.3, "ωB97M-V": -1.14, "spread": "0.39 eV (35%)"}, "vibrations": "calculated", "desorption": {"log10_prefactor_per_second_at_400_C": 17.6, "log10_rate_constant_per_second": {"r²SCAN+rVV10": [7.9, 10.1, 11.4], "rev-vdW-DF2": [10.0, 11.7, 12.7], "optB88-vdW": [8.0, 10.2, 11.5], "HSE06-D3(BJ)": [6.2, 8.8, 10.4], "ωB97M-V": [7.7, 9.9, 11.3], "spread": [3.8, 2.9, 2.3]}}}, "fastest_reaction_by_r²SCAN+rVV10_at_400_C": {"equation": "OH* + aniline → NHPh* + H₂O", "sort": "condensation of its N–H with the face's O–H group", "lengths_at_its_top_Å": {"N–H, parting": 1.42, "H–O, forming": 1.12, "La–N, forming": 2.87}, "desorption_barrier_of_the_by_product_eV": {"r²SCAN+rVV10": 1.38, "rev-vdW-DF2": 1.27, "optB88-vdW": 1.32, "HSE06-D3(BJ)": 1.35, "ωB97M-V": 1.28, "spread": "0.11 eV (8%)"}, "vibrations": "calculated", "log10_prefactor_per_second_at_400_C": 12.6}, "other_reactions": [{"equation": "aniline → NHPh* + H*, by N–H scission", "doubts": ["Some of these results are doubtful; see the notes after them."], "r²SCAN+rVV10": {"reaction_energy_eV": -0.76}, "notes_on_the_results": {"doubts": ["At 400 °C its product mostly falls back.", "Its product is only a shoulder just past the saddle, and no settled form of it was found."]}}], "notes_on_the_results": {"doubts": ["The face has rearranged under the bound molecule, in that 2 of its La–O bonds parted. The binding includes that, and no barrier to it was searched for."]}}}, "inhibitor_layers": {"Mo(110)": {"form": "a layer of C₆H₆N from aniline, held by N–Mo and C–Mo bonds (aniline → C₆H₆N* + ½ H₂)", "molecules_in_the_cell": 4, "molecules_per_nm2": 2.6, "height_Å": 2.8, "bonds_to_the_face": {"N–Mo": {"for_each_molecule": 2.2, "mean_Å": 2.29}, "C–Mo": {"for_each_molecule": 9.5, "mean_Å": 2.43}}, "share_of_the_face_hidden_from_above": 0.93, "widest_opening_from_above_Å": 1.1, "widest_opening_with_one_missing_Å": 4.7, "energy_of_adding_the_first_eV": {"r²SCAN+rVV10": -3.3, "rev-vdW-DF2": -3.06, "optB88-vdW": -2.84, "spread": "0.46 eV (14%)"}, "loss_by_H₂": {"equation": "C₆H₆N* + H₂ → aniline + H*", "doubts": ["Some of these results are doubtful; see the notes after them."], "note": "In r²SCAN+rVV10 its top is crossed far faster than this, and the rate is set by the escape of what leaves.", "reaction_energy_with_the_by_product_adsorbed_eV": {"r²SCAN+rVV10": -0.27, "rev-vdW-DF2": -0.11, "optB88-vdW": -0.04, "spread": "0.23 eV (85%)"}, "reaction_energy_with_the_by_product_in_the_gas_eV": {"r²SCAN+rVV10": 2.42, "rev-vdW-DF2": 2.2, "optB88-vdW": 2.02, "spread": "0.40 eV (17%)"}, "the_same_with_the_product_settled_to_a_lower_form_which_the_rates_do_not_use_eV": {"r²SCAN+rVV10": 2.03, "rev-vdW-DF2": 1.83, "optB88-vdW": 1.66, "spread": "0.37 eV (18%)"}, "vibrations": "calculated", "notes_on_the_results": {"doubts": ["A stretch of its way has no located saddle, and a higher one may lie there.", "One of its bonds parts where no saddle was located, so its saddle is that of another stage.", "The layer is crowded, in that its weakest molecule gains 0.5 eV less than a lone one in r²SCAN+rVV10. Any one molecule's loss can relieve that, so a fast loss may only thin the layer."]}}}, "La₂O₃": {"form": "a layer of C₆H₆N from aniline, held by N–La bonds, in place of some of the face's OH (aniline + OH* → C₆H₆N* + H₂O)", "doubts": ["Some of these results are doubtful; see the notes after them."], "molecules_in_the_cell": 4, "molecules_per_nm2": 3.3, "height_Å": 4.2, "bonds_to_the_face": {"N–La": {"for_each_molecule": 2.0, "mean_Å": 2.72}, "C–La": {"for_each_molecule": 0.2, "mean_Å": 3.1}}, "hydrogen_bonds": {"its N–H to the face's O": {"for_each_molecule": 0.2, "mean_Å": 2.06}}, "share_of_the_face_hidden_from_above": 0.91, "widest_opening_from_above_Å": 1.4, "widest_opening_with_one_missing_Å": 2.7, "face's_protons_left_in_the_cell": {"O–H": 8}, "energy_of_adding_the_first_eV": {"r²SCAN+rVV10": 0.17, "rev-vdW-DF2": 0.25, "optB88-vdW": 0.14, "HSE06-D3(BJ)": -0.07, "ωB97M-V": 0.16, "spread": "0.32 eV (188%)"}, "loss_by_heat": {"equation": "C₆H₆N* + H* → aniline", "doubts": ["Some of these results are doubtful; see the notes after them."], "reaction_energy_with_the_by_product_in_the_gas_eV": {"r²SCAN+rVV10": 1.44, "rev-vdW-DF2": 1.2, "optB88-vdW": 1.45, "ωB97M-V": 1.7}, "vibrations": "calculated", "log10_rate_per_molecule_per_second": {"r²SCAN+rVV10": [5.0, 7.7, 9.1], "rev-vdW-DF2": [7.1, 8.8, 9.6], "optB88-vdW": [4.9, 7.7, 9.3], "HSE06-D3(BJ)": [3.5, 6.6, 8.3], "ωB97M-V": [2.5, 5.9, 7.9], "spread": [4.6, 2.9, 1.7]}, "notes_on_the_results": {"doubts": ["Bonds other than its own changed too, and the energies include that.", "The layer is crowded, in that its weakest molecule gains 0.5 eV less than a lone one in r²SCAN+rVV10. Any one molecule's loss can relieve that, so a fast loss may only thin the layer."]}}, "notes_on_the_results": {"doubts": ["At 200 °C, with the inhibitor at 100 Pa and what it gives off at 0.1 Pa, this layer's free energy is about 0.8 eV a cell above that of the clean face, by r²SCAN+rVV10 and a lone molecule's thermal terms. So it would fill only with more of the inhibitor, or less of that gas.", "Its first molecule's energy is +0.17 eV in r²SCAN+rVV10, where the separate calculation of its reactions on the clean face gave +0.62, at another site or in another pose or cell."]}}}, "precursor_on_a_full_layer": {"Mo(110)": {"cell": "1.54 nm², with 140 atoms in the slab and its layer, 2×2 k-points and a cutoff of 540 eV", "doubts": ["Some of these results are doubtful; see the notes after them."], "whole_molecule": {"held_by": "the charge that it has traded with the surface, with hydrogen bonding of its O to an inhibitor's H", "shortest_distances_Å": {"its O to an inhibitor's H": 1.97}, "height_of_its_Mo_above_the_undisturbed_layer's_highest_heavy_atom_Å": 2.9, "bader_charge_of_the_bound_molecule_e": -0.64, "binding_energy_eV": {"r²SCAN+rVV10": -1.15, "rev-vdW-DF2": -0.97, "optB88-vdW": -1.16, "spread": "0.19 eV (17%)"}, "vibrations": "estimated", "desorption": {"log10_prefactor_per_second_at_400_C": 16.4, "log10_rate_constant_per_second": {"r²SCAN+rVV10": [6.7, 8.9, 10.3], "rev-vdW-DF2": [8.4, 10.2, 11.3], "optB88-vdW": [6.6, 8.8, 10.2], "spread": [1.8, 1.4, 1.1]}}}, "fastest_reaction_by_r²SCAN+rVV10_at_400_C": {"equation": "[C₆H₅N]H* + MoO₂Cl₂ → [C₆H₅N]MoO₂Cl* + HCl, where the inhibitor's group is in square brackets", "sort": "an attack at the inhibitor's own N–H", "lengths_at_its_top_Å": {"N–H, parting": 1.59, "H–Cl, forming": 1.43, "Mo–N, forming": 1.98}, "reaction_energy_with_the_by_product_in_the_gas_eV": {"r²SCAN+rVV10": 0.08, "rev-vdW-DF2": 0.19, "optB88-vdW": 0.11, "spread": "0.11 eV"}, "desorption_barrier_of_the_by_product_eV": {"r²SCAN+rVV10": 0.6, "rev-vdW-DF2": 0.52, "optB88-vdW": 0.55, "spread": "0.08 eV (13%)"}, "vibrations": "estimated", "log10_prefactor_per_second_at_400_C": 11.5}, "other_reactions": [{"equation": "MoO₂Cl₂ → MoOCl₂* + O*", "doubts": ["Some of these results are doubtful; see the notes after them."], "r²SCAN+rVV10": {"reaction_energy_eV": -1.22}, "notes_on_the_results": {"doubts": ["At 400 °C its product mostly falls back.", "The search moved inhibitors by up to 1.8 Å across the face, and the energies include that. No barrier to those moves was calculated, so the layer may block more than this shows."]}}], "notes_on_the_results": {"doubts": ["The bound precursor is partly or wholly an ion, with no bond to the face or the layer. Such ions repel, so this binding holds only for about one to a cell, and doesn't show that they would fill the sites. No hybrid checked that transfer of charge, which semilocal functionals tend to overstate."]}}, "La₂O₃": {"note": "These take the layer as given, though r²SCAN+rVV10 doesn't show it to stay at 250 or 400 or 550 °C.", "cell": "1.20 nm², with 152 atoms in the slab and its layer, 1×1 k-points and a cutoff of 540 eV", "doubts": ["Some of these results are doubtful; see the notes after them."], "not_searched": ["The clean face's reaction O–H* + MoO₂Cl₂ → O–MoOCl₂(OH)* wasn't searched here."], "whole_molecule": {"held_by": "hydrogen bonding of its O to the face's H", "shortest_distances_Å": {"its O to the face's H": 2.02}, "height_of_its_Mo_above_the_undisturbed_layer's_highest_heavy_atom_Å": -0.3, "bader_charge_of_the_bound_molecule_e": -0.13, "binding_energy_eV": {"r²SCAN+rVV10": -0.81, "rev-vdW-DF2": -0.65, "optB88-vdW": -0.89, "HSE06-D3(BJ)": -0.89, "spread": "0.24 eV (30%)"}, "vibrations": "estimated", "desorption": {"log10_prefactor_per_second_at_400_C": 16.4, "log10_rate_constant_per_second": {"r²SCAN+rVV10": [10.0, 11.5, 12.4], "rev-vdW-DF2": [11.6, 12.7, "at once"], "optB88-vdW": [9.3, 10.9, 11.9], "HSE06-D3(BJ)": [9.2, 10.8, 11.8], "spread": [2.4, 1.9, null]}}}, "notes_on_the_results": {"doubts": ["D3's coefficients for Mo switch near these structures, by a step of about 0.15 eV for each such atom, so HSE06-D3(BJ)'s values are less sure."]}}}, "precursor_on_a_layer_with_one_molecule_missing": {"Mo(110)": {"cell": "1.54 nm², with 127 atoms in the slab and its layer, 2×2 k-points and a cutoff of 540 eV", "not_searched": ["No further reaction was searched, since in the learned potential the precursor reacts freely with the face itself."], "whole_molecule": {"held_by": "bonding of its Mo to the face's Mo, bonding of its O to the face's Mo and bonding of its Cl to the face's Mo", "shortest_distances_Å": {"its Mo to the face's Mo": 2.38, "its O to the face's Mo": 2.07}, "height_of_its_Mo_above_the_undisturbed_layer's_highest_heavy_atom_Å": -0.3, "bader_charge_of_the_bound_molecule_e": -2.29, "binding_energy_eV": {"r²SCAN+rVV10": -5.66, "rev-vdW-DF2": -5.1, "optB88-vdW": -5.16, "spread": "0.56 eV (10%)"}, "vibrations": "estimated", "desorption": {"log10_prefactor_per_second_at_400_C": 18.2, "log10_rate_constant_per_second": {"r²SCAN+rVV10": [-35.3, -23.4, -15.8], "rev-vdW-DF2": [-29.9, -19.2, -12.4], "optB88-vdW": [-30.5, -19.6, -12.8], "spread": [5.4, 4.2, 3.4]}}}, "fastest_reaction_by_r²SCAN+rVV10_at_400_C": {"equation": "MoO₂Cl₂ → MoO₂Cl* + Cl*", "doubts": ["Some of these results are doubtful; see the notes after them."], "sort": "scission of its Mo–Cl bond", "lengths_at_its_top_Å": {"Mo–Cl, parting": 2.71}, "reaction_energy_eV": {"r²SCAN+rVV10": -5.62, "rev-vdW-DF2": -5.02, "optB88-vdW": -5.02, "spread": "0.60 eV (11%)"}, "vibrations": "from the clean face and estimated", "log10_prefactor_per_second_at_400_C": 13.2, "notes_on_the_results": {"doubts": ["By r²SCAN+rVV10 at 400 °C its product mostly falls back, so its rate rests on the assumed further step, and would be higher if that is quicker, as when its parts move apart on the metal or one of them desorbs."]}}}, "La₂O₃": {"note": "These take the layer as given, though r²SCAN+rVV10 doesn't show it to stay at 250 or 400 or 550 °C.", "cell": "1.20 nm², with 141 atoms in the slab and its layer, 1×1 k-points and a cutoff of 540 eV", "doubts": ["Some of these results are doubtful; see the notes after them."], "not_searched": ["The clean face's reaction O–H* + MoO₂Cl₂ → O–MoOCl₂(OH)* wasn't searched here."], "whole_molecule": {"held_by": "bonding of its Mo to an inhibitor's N, bonding of its O to the face's La, bonding of its Mo to the face's O, bonding of its Cl to the face's La, hydrogen bonding of its O to an inhibitor's H and hydrogen bonding of its Cl to the face's H", "shortest_distances_Å": {"its Mo to the face's O": 2.19, "its O to the face's La": 2.51, "its Mo to an inhibitor's N": 2.15}, "height_of_its_Mo_above_the_undisturbed_layer's_highest_heavy_atom_Å": -1.9, "bader_charge_of_the_bound_molecule_e": -0.4, "binding_energy_eV": {"r²SCAN+rVV10": -1.66, "rev-vdW-DF2": -1.36, "optB88-vdW": -1.64, "HSE06-D3(BJ)": -1.72, "spread": "0.36 eV (22%)"}, "vibrations": "estimated", "desorption": {"log10_prefactor_per_second_at_400_C": 18.4, "log10_rate_constant_per_second": {"r²SCAN+rVV10": [3.6, 6.9, 9.0], "rev-vdW-DF2": [6.5, 9.2, 10.8], "optB88-vdW": [3.8, 7.1, 9.1], "HSE06-D3(BJ)": [3.0, 6.4, 8.6], "spread": [3.5, 2.8, 2.2]}}}, "notes_on_the_results": {"doubts": ["Other bonds changed too, or an inhibitor was pushed up, and the energies include that."]}}}, "comparison": {"about": "These are calculated steps on ideal slabs, and no forecast of whether or where a film grows, even where the methods agree. A rule that we built on such steps called 22 of 50 published cases of selective deposition rightly (44%), where always saying “no selectivity” gets 25. What follows comes from the same states as the rates above. The precursor's uptake is how often an empty site gains it for at least a second. Where the bound molecule stays that long, every collision is assumed to count, less any that a calculated saddle before that state turns back. Otherwise it's the collisions times the chance of its likeliest reaction that leaves its central atom there. It has a range where a product can fall back or carry that atom off, or where the whole molecule, if it ignored its neighbours, would fill most sites but leaves within a second, as the further step that uses that state up takes a second or no time. Where r²SCAN+rVV10 has a by-product leave within that second, its calculated exit is the further step, and gives no range. By our own criterion the inhibitor stays where a lone molecule takes the layer's form within 100 s at 100 Pa, and then can't return to the gas within a second. A form that loses an H to a metal, or an acidic one to a bare metallic nitride's N or a metal's adsorbed O (whose hop to the metal is assumed), stays instead unless it's over 0.2 eV uphill in free energy, with that H adsorbed or gone as H₂ at 0.1 Pa, and always where we lack the H's energy. The layer is then taken to be complete, unless heat removes one of its molecules, or takes one over the top of a scission on a metal (other than a β hydrogen's), within a second, which may only thin it, and the precursor then has no rate. Nor has it where a form that wouldn't last crosses such a top, or loses one of two fragments other than H, sooner than it returns to the gas. Otherwise, where no form stays the surface is taken to be clean, though a few molecules may still break there, and where only another form does, whose layer wasn't calculated, the precursor has no rate. A layer is full by our own cut-off on what a further molecule gains, and a missing molecule's site is as it was before the inhibitor came. Further bonds, cross-links and reactions of a molecule's leftover ligands are left out, and only a few sorts of loss were searched. A form that has given off a by-product is assumed not to return, though on a hydroxylated oxide it might, by taking a neighbouring OH's proton.", "the_inhibitor's_fate": {"Mo(110)": {"note": "These leave out its decomposition, which has no calculated rate.", "r²SCAN+rVV10": ["stays unless it decomposes", "stays unless it decomposes", "stays unless it decomposes"], "rev-vdW-DF2": ["stays unless it decomposes", "stays unless it decomposes", "stays unless it decomposes"], "optB88-vdW": ["stays unless it decomposes", "stays unless it decomposes", "stays unless it decomposes"]}, "La₂O₃": {"r²SCAN+rVV10": ["thins or decomposes", "thins or decomposes", "thins or decomposes"], "rev-vdW-DF2": ["has no known fate (its layer's energies and a lone molecule's disagree)", "thins or decomposes", "thins or decomposes"], "optB88-vdW": ["thins or decomposes", "thins or decomposes", "thins or decomposes"], "HSE06-D3(BJ)": ["thins or decomposes", "thins or decomposes", "thins or decomposes"], "ωB97M-V": ["thins or decomposes", "thins or decomposes", "thins or decomposes"]}}, "log10_of_the_precursor's_uptake_on_Mo(110)_over_that_on_La₂O₃": {"without the inhibitor": {"r²SCAN+rVV10": [0.0, 0.0, 0.5], "rev-vdW-DF2": [0.0, 0.0, "0.0 to 2.6"], "optB88-vdW": [0.0, 0.0, "0.0 to 1.6"], "spread": [0.0, 0.0, 2.1]}}, "at_400_C": {"the inhibitor": "By r²SCAN+rVV10, on Mo(110) the inhibitor stays unless it decomposes, and on La₂O₃ it thins or decomposes. On Mo(110) no rate is given for the layer's loss by heat. On La₂O₃ heat removes a better-held molecule of the layer in very roughly 10^-8 s (C₆H₆N* + H* → aniline, +1.4 eV). What that leaves can differ from the calculated gap. The film's own surface is like Mo(110), so in this model further doses of the inhibitor would fare on the film as they do there.", "without the inhibitor": "By r²SCAN+rVV10, on Mo(110) the precursor binds by 5.1 eV and stays, and is assumed to be taken up at every collision, which is an upper limit, as any barrier on its way in is left out. On Mo(110) its bound state already has a bond far longer than in the gas, and so is partly reacted. On La₂O₃ the precursor binds by 3.2 eV and stays, and is assumed to be taken up at every collision, which is an upper limit, as any barrier on its way in is left out. Its calculated uptake is within tenfold on the two by all 3 methods. It's over 1 s⁻¹ on both by all 3 methods."}}}